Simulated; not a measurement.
{"formula": "RhVO4", "space_group": "Cmcm", "property": "Bader charges", "method": {"name": "r²SCAN, with Bader's analysis of the density", "program": "our DFT code", "known_error": "In our tests on over 100 crystals, our DFT code's and VASP's mean charges of an element differed by 0.01 e in the median, and by about 0.3 e at most, in perchlorates, where our DFT code's match a calculation with all the electrons."}, "notes": ["Sites are numbered by element in the order of the structure's list, and are given only where an element's atoms differ by 0.05 e or more.", "A Bader charge is not an oxidation state: in a salt it's usually smaller, and in an alloy it also counts how the atoms share the space.", "Our own script averages the atoms' charges, and gives any maximum of the density on a bond between two like atoms of a non-metal or metalloid to those atoms."], "caution": "The crystal's structure or ground state is in some doubt; see the notes after the results.", "structure": {"cell": {"a": 5.555, "b": 8.363, "c": 6.203}, "sites": [["Rh", "4a", 0, 0, 0], ["V", "4c", 0, 0.3536, 0.25], ["O", "8f", 0, 0.2356, 0.0357], ["O", "8g", 0.2344, 0.9778, 0.25]], "relaxed_in": "r²SCAN", "starting_structure": "a calculated one from the Open Quantum Materials Database"}, "values": {"mean_charges_e": {"Rh": 1.53, "V": 2.23, "O": -0.94}, "charges_of_unlike_sites_e": {"O1": -0.88, "O2": -1.0}, "mean_basin_volumes_Å3": {"Rh": 11.6, "V": 7.9, "O": 13.2}}, "ground_state": {"method": "r²SCAN", "program": "our DFT code", "energy_above_hull_meV_per_atom": 0, "magnetic_order": "none"}, "notes_on_the_results": {"notes": ["The remaining notes are on the crystal's structure and ground state.", "In our tests on compounds of Rh, Ir, Pd, Pt or Au with oxygen or a halogen, so narrow a gap in r²SCAN was typically 45 to 65% narrower than HSE06's, which may itself be too wide."]}, "run_times": {"this_property": ["Our DFT code, r²SCAN single point with Bader charges (12 atoms, 288 k-points): 16 s on 4 vCPUs (AMD EPYC)."]}}